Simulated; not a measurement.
{"formula": "LuNbO4", "space_group": "C2/c", "property": "point defect", "of": {"defect": "Cl on O's site", "site": ["O", "8f", 0.1651, 0.2881, 0.6631]}, "method": {"name": "r²SCAN supercell at one k-point, searched from several starting structures in PBEsol, relaxed in VASP, given its energies by single points in our DFT code, corrected for its size, and set against HSE06's band edges", "program": "VASP 6.6.1 for the supercells' structures, with our DFT code for their energies, our DFT code for the band edges and the permittivity, and pydefect 0.10.1 for the correction", "known_error": "Twenty donors' levels were 0.15 eV from measured ones on average, but the seven deeper than 0.1 eV were 0.4 off and the worst 1.4; formation energies were 0.5 eV off for Schottky and Frenkel pairs, nearly all in halides, and a like calculation of neutral oxygen vacancies was 0.8 eV off. All those tests but the oxygen vacancies' had VASP's energies for the supercells, and not our DFT code's. The cells weren't relaxed again in our DFT code, which would usually change the energies only slightly. A capture's relaxation and emission peak are more sensitive to that."}, "notes": ["The remaining notes are on the crystal's structure and ground state.", "In a wide-gap oxide of Ti, V, Nb, Ta, Mo or W, the gap in r²SCAN is typically 0 to 15% below the measured edge of absorption, by our tests."], "caution": "Some of these results are doubtful; see the notes after them.", "values": {"host_band_gap_eV": 5.23, "stable_charges": [1, 0, -1], "further_charges_may_be_stable": true, "transition_levels": [{"charges": "+1/0", "above_valence_band_eV": 3.95, "below_conduction_band_eV": 1.28, "kind": "electron localised at the defect"}, {"charges": "0/-1", "above_valence_band_eV": null, "below_conduction_band_eV": null}], "formation_energy_with_fermi_level_at_valence_band_top_eV": {"+1": -1.44, "0": 2.51, "-1": 6.69}, "formation_energy_with_fermi_level_in_mid_gap_eV": 1.18, "growth_for_these_energies": {"favours_the_defect": "most", "chemical_potentials_from_elements_at_0_K_eV": {"Cl": -2.05, "O": -3.98}, "in_equilibrium_with": ["solid LuCl₃ from Alexandria", "solid Nb₂O₃ (structure by analogy)", "solid LuOCl (structure by analogy)"]}, "unpaired_electrons": {"+1": 0, "0": 1, "-1": 0}, "capture_of_a_carrier": {"charge_before": 0, "captures": "hole", "zero_phonon_line_eV": 3.95, "relaxation_energy_eV": 0.9, "mean_phonon_energy_meV": 67, "huang_rhys_factor": 13.5, "classical_barrier_to_nonradiative_capture_eV": 2.59, "emission_peak_if_radiative_eV": 3.05, "emission_width_at_300_K_eV": 0.62}}, "structure": {"cell": {"a": 7.014, "b": 10.833, "c": 5.054, "beta": 132.17}, "sites": [["Lu", "4e", 0, 0.1282, 0.25], ["Nb", "4e", 0, 0.6097, 0.25], ["O", "8f", 0.1651, 0.2881, 0.6631], ["O", "8f", 0.2499, 0.0324, 0.793]], "relaxed_in": "r²SCAN", "starting_structure": "a calculated one from the Materials Project"}, "ground_state": {"method": "r²SCAN", "program": "our DFT code", "energy_above_hull_meV_per_atom": 0, "magnetic_order": "none"}, "notes_on_the_results": {"notes": ["Charges from +1 to −3 were calculated, in a supercell of 60 atoms whose images lie 9.7 Å apart. There, at one mean-value k-point, away from Γ, VASP relaxed 17 defect structures with PBEsol, and then, with r²SCAN, the best at each charge that the defect held. A relaxation stops, often at its first step in the second functional, once it is predicted to gain under 4 meV more in the first or 8 meV in the second, and that gain is counted. One that runs out of steps may have up to 50 meV left. The size correction (after Kumagai and Oba) uses a static permittivity of 14 to 30 by axis. Of two sites it is on the one that is lowest at a charge of +1, by 0.06 eV in PBEsol. Its other charges were started only there, and on another site its levels may differ.", "Aligned by the mean electrostatic potential, HSE06's valence-band top lies 0.73 eV below r²SCAN's, and its conduction-band bottom 0.45 eV above r²SCAN's, whose gap is 4.04 eV with the supercell's settings. Unless it is said below, a deep level stays put while those edges move, so its depth changes by that edge's shift.", "The formation energies and levels are from single points in our DFT code with r²SCAN, at the same k-point, on the structures that VASP relaxed: the perfect cell's and the defect's at charges of +1, 0, −1, −2 and −3, and also as the trapped electron distorts it. The elements' energies are our DFT code's too, as the chemical potentials are. The structures, the spins, the orbitals that decide which states count and the relaxation that follows a capture are VASP's. So are r²SCAN's own gap and band edges above, and the energy by which the perfect crystal traps a carrier, which therefore compares only roughly with the energies here.", "At the level (+1/0) the electron is localised on a single Nb (one with 1 Cl and 5 O neighbours). Its energy is taken from the orbital that it fills, in the distorted cell with that orbital empty, since r²SCAN would spread it out, and moves with the conduction-band bottom from r²SCAN to HSE06. The level (0/−1) isn't settled, since if the localised electron comes out too deep, it comes out too near the conduction band. The crossing (+1/−1) doesn't depend on that, and lies 4.06 eV above the valence-band top.", "At a charge of +1, it has 2 Nb at 2.37 to 2.84 Å, 2 Lu at 2.54 to 2.57 Å and 6 O at 2.72 to 2.81 Å, where O had 2 Nb at 1.86 to 2.95 Å, 2 Lu at 2.27 to 2.33 Å and 6 O at 2.69 to 2.87 Å. At a charge of −1, it has 2 Nb at 2.45 to 2.86 Å, 2 Lu at 2.56 to 2.59 Å and 7 O at 2.74 to 2.92 Å, where O had 2 Nb at 1.86 to 2.95 Å, 2 Lu at 2.27 to 2.33 Å and 7 O at 2.69 to 2.98 Å, and one Nb atom has moved 0.7 Å away from the defect's site. At a charge of −2, with one unpaired electron and 72% of the atoms' spin on two Nb, it has 2 Nb at 2.44 to 2.86 Å, 2 Lu at 2.56 to 2.59 Å and 7 O at 2.76 to 2.95 Å, where O had 2 Nb at 1.86 to 2.95 Å, 2 Lu at 2.27 to 2.33 Å and 7 O at 2.69 to 2.98 Å, and one Nb atom has moved 0.7 Å away from the defect's site. At a charge of 0 the defect has the localised electron. 52% of its orbital is on one Nb, with 21% on another Nb and 7% on one O nearby. The first Nb's 5 bonds to O, of 1.85 to 2.36 Å, change by between −0.01 and +0.15 Å, and its bond to Cl, of 2.37 Å, lengthens by 0.02 Å.", "At a charge of 0 the defect can capture a hole from the valence-band top, which frees 3.95 eV. The atoms then move, by 2.1 amu^½ Å in mass-weighted distance, and give 0.90 eV to phonons, so the emission peaks at 3.05 eV. Of that relaxation, 0.34 eV is the correction for the cell's size, mostly for the ions' polarisation beyond it. The motion and its forces are only those within the cell. By the forces that set off that motion, the phonons' mean energy is 67 meV, and so the Huang–Rhys factor is 13. That makes the band 0.58 eV wide at half its height in the cold, and 0.62 eV at 300 K. The two states' parabolas cross 2.6 eV up, which is the classical barrier to capture without light. Any error in HSE06's gap passes into these energies. Stiff modes rule the phonons' mean energy, so the Huang–Rhys factor is a lower bound. The hole is taken from its band's edge, though by this method it first traps itself in this crystal, by 0.30 eV, which would lower the zero-phonon line by as much. In our tests in GaN, this method's emission peaks were 0.15 to 0.9 eV too low.", "A charge more negative than −1 would be unusual for this defect, and isn't counted. Its last electrons may be trapped on the host's atoms beside it. By this method an electron also traps itself in the perfect crystal, by 0.65 eV, so no more than the rest of its depth binds it to the defect. Whether a charge more negative than −1 is stable isn't known, since that turns on an energy that this method can't give.", "These numbers aren't settled, and are only for information. Counted from the valence-band top, the runs put the level (0/−1) at 4.18 eV and the level (−1/−2) at 4.50 eV.", "Cl₂ and O₂ are taken as no richer than at 1000 K and 1 bar, and all else is at 0 K. With the Fermi level less than 1.44 eV above the valence-band top its energy is below zero, so it would form until it had pushed the Fermi level back.", "The charge 0 is stable by only 0.11 eV, which is within this method's error, so it may not be stable at all. Only the nearest neighbours are listed, so longer bonds may be left out. In such a compound of Nb, HSE06's gap may be too wide as well as too narrow, and the levels' depths err with it. The edges' error also passes into the formation energies of charged states, and of those with a shallow or localised carrier.", "At one or more charges, the potentials at the distant atoms, on which the correction for the supercell's size is aligned, disagree among themselves. So that correction is unusually uncertain there, and the values that it's likeliest to spoil aren't given."]}, "run_times": {"this_property": ["Our DFT code, r²SCAN single point, 8 runs: from 7 s (12 atoms, 75 k-points) to 85 s (60 atoms, 1 k-point, spin-polarised, charged cell) on 4 vCPUs, summing to 5.8 min.", "Our DFT code, HSE06 single point with band energies (12 atoms, 45 k-points, bands at 6 k-points): 54 s on 16 vCPUs (AMD EPYC).", "Our DFT code, r²SCAN single point with band energies, 2 runs (12 atoms, 128 k-points): 8 s (bands at 4 k-points) and 33 s (bands at 15 k-points) on 4 vCPUs.", "Our DFT code, r²SCAN DFPT Γ-point phonons, permittivity and Born charges with their ground state (12 atoms, 75 k-points, further k-points of its own for the field's response): 22 s on 16 vCPUs (AMD EPYC).", "pydefect, finite-size charge corrections, 22 runs: 2 to 3 s each on 4 vCPUs, summing to 48 s.", "Its runs, timed or not, include those on the perfect crystal, and any on an element, but not those behind its hull of competing phases."]}}